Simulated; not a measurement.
{"formula": "ErScO2Se", "space_group": "P2_1/m", "property": "orbital make-up of the electronic states", "method": {"name": "r²SCAN, with Löwdin's projections of the states", "program": "our DFT code", "known_error": "In our tests on 61 crystals, our DFT code and VASP agreed within 0.05 eV on a centre and 1 point on a share nine times in ten, but another choice of orbitals often changes a share by 10 to 60% of itself, and typically moves a centre by 0.1 eV, or by 0.3 for an early metal's d and 0.7 for a metal's p."}, "notes": ["Our DFT code projects the states on free atoms' orbitals, made orthogonal by Löwdin's method, and our own script averages over energy, so counts and shares are approximate.", "A shell's centre is the mean energy of the middle 80% of its filled states, over all its element's atoms, and its marks are the means around their 10% and 90% points. Its count includes its share of the bonds, so a formally empty shell has one too.", "What a shell has below the lowest energy that is counted, as in the 2s bands of N, O and F, is left out, so its count can be short.", "Energies are from the valence-band top, and states are counted down to −12 eV. A shell may have gaps between its marks, so its centre is a mean and needn't be a level. Weight in a distant band can pull a mark far out, and the centre too.", "The shares of the highest filled and the lowest empty state are means over any states that are degenerate with them. Those within 0.3 eV can differ, since a flatter band nearby can outweigh that state.", "The rest of the states lies in shells that aren't named, such as most elements' outer s, or in no orbital, as between the atoms. Most metals' empty p shells aren't projected on, so their neighbours' counts and shares take in part of that weight.", "The d shells of Er and Sc are wide enough to take in part of the neighbours' states, so their weight in the filled states can be too high.", "These states are calculated without spin–orbit coupling, which would split Se 4p.", "The remaining notes are on the crystal's structure and ground state.", "Er is calculated as trivalent, with its 4f electrons held in the core, so their moment and levels are left out. Its PAW file is pslibrary's, regenerated with an added f projector that was set by agreement with VASP.", "The gap in r²SCAN is usually too narrow, but the 4f levels that are left out, above all Pr's and Tb's, can really lie inside a wide gap, and make the real one narrower still."], "values": {"filled_shells": {"Er 5d": {"electrons_per_atom": 1.4, "centre_eV": -3.66, "lower_mark_eV": -7.6, "upper_mark_eV": -1.3}, "Sc 3d": {"electrons_per_atom": 1.3, "centre_eV": -3.61, "lower_mark_eV": -5.3, "upper_mark_eV": -1.5}, "O 2p": {"electrons_per_atom": 4.9, "centre_eV": -3.7, "lower_mark_eV": -4.9, "upper_mark_eV": -2.1}, "Se 4p": {"electrons_per_atom": 4.9, "centre_eV": -1.6, "lower_mark_eV": -3.3, "upper_mark_eV": -0.7}}, "shares_within_0.3_eV_of_the_valence_band_top_percent": {"Se 4p": 85, "Er 5d": 6, "O 2p": 5, "Sc 3d": 3, "the rest": 1}, "shares_within_0.3_eV_of_the_conduction_band_bottom_percent": {"Sc 3d": 43, "Er 5d": 38, "O 2p": 5, "Se 4p": 1, "the rest": 14}, "shares_of_the_highest_filled_state_percent": {"Se 4p": 86, "Er 5d": 6, "O 2p": 5, "Sc 3d": 3, "the rest": 1}, "shares_of_the_lowest_empty_state_percent": {"Er 5d": 43, "Sc 3d": 36, "O 2p": 5, "the rest": 15}}, "structure": {"cell": {"a": 6.303, "b": 3.901, "c": 7.258, "beta": 109.87}, "sites": [["Er", "2e", 0.1857, 0.25, 0.4317], ["Sc", "2e", 0.1595, 0.25, 0.9243], ["O", "2e", 0.9729, 0.25, 0.1074], ["O", "2e", 0.9841, 0.25, 0.6307], ["Se", "2e", 0.5355, 0.25, 0.2559]], "relaxed_in": "r²SCAN", "starting_structure": "a calculated one from the Alexandria database"}, "ground_state": {"method": "r²SCAN", "program": "our DFT code", "energy_above_hull_meV_per_atom": 0, "magnetic_order_without_4f_moments": "none"}, "run_times": {"this_property": ["Our DFT code, r²SCAN single point with density of states (10 atoms, 140 k-points, 1,120-point k-mesh for the density of states): 12 s on 16 vCPUs (AMD EPYC)."]}}